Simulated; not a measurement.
{"formula": "Sc4MgPdAl2", "space_group": "R-3m", "property": "Bader charges", "method": {"name": "r²SCAN, with Bader's analysis of the density", "program": "our DFT code", "known_error": "In our tests on over 100 crystals, our DFT code's and VASP's mean charges of an element differed by 0.01 e in the median, and by about 0.3 e at most, in perchlorates, where our DFT code's match a calculation with all the electrons."}, "notes": ["Sites are numbered by element in the order of the structure's list, and are given only where an element's atoms differ by 0.05 e or more.", "A Bader charge is not an oxidation state: in a salt it's usually smaller, and in an alloy it also counts how the atoms share the space.", "Our own script averages the atoms' charges, and gives any maximum of the density on a bond between two like atoms of a non-metal or metalloid to those atoms.", "Electrons between the atoms, as in an electride, count as an atom's unless the density has a maximum there."], "values": {"mean_charges_e": {"Sc": 1.37, "Mg": 1.26, "Pd": -2.0, "Al": -2.37}, "charges_of_unlike_sites_e": {"Sc1": 1.45, "Sc2": 1.29}, "mean_basin_volumes_Å3": {"Sc": 12.9, "Mg": 8.2, "Pd": 28.7, "Al": 35.1}}, "structure": {"cell": {"a": 4.829, "c": 23.583}, "sites": [["Sc", "6c", 0, 0, 0.1302], ["Sc", "6c", 0, 0, 0.3824], ["Mg", "3a", 0, 0, 0], ["Pd", "3b", 0, 0, 0.5], ["Al", "6c", 0, 0, 0.2558]], "relaxed_in": "r²SCAN", "starting_structure": "a calculated one from the Alexandria database"}, "ground_state": {"method": "r²SCAN", "program": "our DFT code", "energy_above_hull_meV_per_atom": 20, "magnetic_order": "none"}, "run_times": {"this_property": ["Our DFT code, r²SCAN single point with Bader charges (8 atoms, 500 k-points): 10 s on 4 vCPUs (AMD EPYC)."]}}